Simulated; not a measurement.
{"film": "organosilicate glass (SiCOH) with one methyl group to each Si", "gas": "HCl", "method": "Plane-wave PAW DFT in VASP 6.6.1, at Γ, in fixed periodic cells with one neutral molecule or atom of the gas. The learned potential PET-MAD-S 1.6, with D3, proposed the sites and paths, and chose the optimiser's steps. Any structure here was then relaxed on r²SCAN+rVV10's own forces, with a cutoff of 400 eV and VASP's standard PAW datasets for most non-metals. Those settings also gave the vibrations, and leave multiple bonds such as N₂'s about 1% too long. Energies are single points at those structures, with more accurate datasets and a cutoff of 600 eV, in r²SCAN+rVV10, rev-vdW-DF2, PBE0-D3(BJ) and r²SCAN. The last lacks long-range dispersion, and any of them may prefer another site or path than the first's. Spin is assumed to be absent. Energies have no zero-point or thermal term, unless they say so.", "cells": "The film is modelled by 5 periodic cells, with no surface, which were chosen from 12 for a low energy and a wide gap. Each was built from chosen groups, with no dangling bond, by Wooten, Winer and Weaire's bond switching on our own rough springs, at a chosen 1.3 g/cm³, so its chemistry is assumed, and a deposited film has more defects. The learned potential PET-MAD-S 1.6 then relaxed each, with or without a brief anneal, and kept whichever of 70 or more local disturbances lowered it, and r²SCAN+rVV10 relaxed it to zero stress. This case tried 5 of them, with their atoms relaxed again in VASP.", "check_against_measurements": "This case has no verdict of its own. r²SCAN+rVV10's medians, with zero-point energy, were compared with measurements by marks that were set beforehand. Plain, melt-quenched amorphous SiO₂ passes, against silica glass. For He, Ne, H₂, O₂, Ar and N₂ the barriers to diffusion are off by 0.11 eV (14%) on average, and the permeabilities, at 200 to 1,000 °C, by a factor of 5. With Kr too, the permeabilities' activation energies are off by 0.16 eV (19%). Ar's barriers are too high, and O₂'s and N₂'s too low. SiO₂ of ordinary density that was built by bond switching is too open: its permeabilities are about 30 times too high, and their activation energies just miss their mark of 25%. A looser set of four barriers to diffusion, whose real films may differ from these cells, is off by 44%, and misses its mark of 35%. He's in amorphous ZrSiO₄ is within 1%, and water's is too low by under 10% in SiO₂ and by about a quarter in porous SiCOH, but H₂'s in hydrogenated carbon is six times too high. Against membranes that probably have pores or defects, with no mark, the activation energies of He and H₂ in SiC:H are six to eight times too high, and in the most methylated SiCOH, He's is about 20% too high and CO₂'s a third of the measured one. So a deposited film may pass a gas far more easily than these cells do.", "known_errors": "These are of the barrier to permeation in r²SCAN+rVV10, with percentages of the values' mean size. A case's cells scatter by 0.42 eV (37%) on average, as a standard deviation, so a median of five is itself rough. In cells of 22 films, nearly all of light elements, eight k-points or single points in a second code (our DFT code) each moved it by under 0.01 eV (under 1%) on average. Relaxing at the final settings moved it by 0.02 eV (1%), mostly through one cell that fell by a fifth. In the learned potential, eight copies of the cell with one molecule lowered it by 0.04 eV (3%) on average, and by up to 0.12 eV, in the 20 that converged. A harder search from another seed gave the same value, to 0.03 eV, in 24 of 28 cells, a lower one in two, a higher one in one, and no path in one. ", "film_alone": {"atoms_in_a_cell": {"Si": 22, "C": 22, "O": 33, "H": 66}, "density_g_per_cm3": 1.49, "median_gap_at_Γ_eV": {"r²SCAN+rVV10": 5.89, "rev-vdW-DF2": 5.12, "PBE0-D3(BJ)": 7.6, "r²SCAN": 6.04}}, "definitions": "A cell's path is the lowest that was found on which the gas can go on without end, in any one direction, through the periodic film. A window is a narrow place between two voids, and a top is a maximum of the energy along a path. The barrier to permeation is the highest top's energy minus the free gas's, and is negative where the whole path lies below that. The barrier to diffusion is that top's energy minus the cell's lowest site's, for a gas that has come to equilibrium among the sites. The gas has to stay whole, with no new covalent bond, though it may bind to a metal's ion, and H₂O, NH₃, HF and H₂ to any cation. Nothing here includes pinholes, cracks, grain boundaries, pores wider than a cell or transport after a reaction, any of which can carry far more in a real film. The potential searched the windows, dropping any hop in which the gas reacts, and it alone shows that a path joins up. DFT converged those of its tops that could be the highest, and their rivals, and then relaxed to both sides of the highest. A ring is a loop of the film's bonds at that top. The gas is followed in straight lines from the top to the minima on both sides, and may cross the smallest ring well before or after the top, which counts only if that ring is still whole. A larger ring is also named if one was found around the gas at the top. A top's lowest vibration is taken for the one along the path, and is left out. The gas's vibrations are harmonic, with the film held. One whose force constant is negative or under 0.05 eV/Å² is listed as soft, and is raised to that wherever it's used. The film's strain energy is that of its atoms as they stand, with the gas taken away, minus the relaxed film's. Two of the film's atoms count as bonded up to 0.33 Å beyond their covalent radii's sum, but not a metal to a metal, Si or Ge, nor two cations that only share an edge. A bond is listed as broken or made only if their distance also changes by more than 0.5 Å.", "cells_with_a_value": 5, "doubts": ["Some of these results are doubtful; see the notes after them."], "median_barrier_to_permeation_eV": {"r²SCAN+rVV10": 0.03, "rev-vdW-DF2": 0.11, "PBE0-D3(BJ)": 0.06, "r²SCAN": 0.26}, "methods_with_dispersion_agree_on_that": {"on_the_sign": true, "spread_eV": 0.08}, "median_barrier_to_diffusion_eV": {"r²SCAN+rVV10": 0.51, "rev-vdW-DF2": 0.56, "PBE0-D3(BJ)": 0.51, "r²SCAN": 0.52}, "r²SCAN+rVV10's_medians_with_the_gas's_zero-point_energy_eV": {"permeation": 0.08, "diffusion": 0.51}, "rough_permeability": {"about": "By transition-state theory at each cell's highest top alone: (kT/h) × (q_top/q_gas) × exp(−E/kT) × L²/(3V) ÷ RT. E is the barrier to permeation with no zero-point energy, L the path's repeat and V the cell's volume. q_top is the partition function of the gas's vibrations there, less the lowest, and q_gas the free ideal gas's in a unit volume, both from the bottoms of their wells. Every method takes r²SCAN+rVV10's vibrations. For a dilute gas, the flux through a film is this times the difference in pressure, divided by the thickness. It leaves out other paths and tops, tunnelling, the film's own motion and any change in the film on heating. It's therefore uncertain by a power of ten at best, and by many where the barrier is high, the film is cold or the cells differ. At 25 °C the median cell's lowest site would be half full at about 1e5 Pa, above which the gas isn't dilute and this may not hold.", "median_log10_of_mol_per_m_s_Pa": {"25 °C": {"r²SCAN+rVV10": -16.3, "rev-vdW-DF2": -17.1, "PBE0-D3(BJ)": -16.4, "r²SCAN": -20.0}, "200 °C": {"r²SCAN+rVV10": -15.8, "rev-vdW-DF2": -16.3, "PBE0-D3(BJ)": -15.8, "r²SCAN": -18.2}, "400 °C": {"r²SCAN+rVV10": -15.5, "rev-vdW-DF2": -15.9, "PBE0-D3(BJ)": -15.6, "r²SCAN": -17.2}}, "r²SCAN+rVV10's_in_each_cell": {"25 °C": [-15.6, -21.5, -16.3, -15.9, -16.5], "200 °C": [-15.0, -19.2, -15.8, -15.3, -16.0], "400 °C": [-14.6, -18.0, -15.5, -15.0, -15.8]}}, "by_cell": {"cell 1": {"search": "The potential tried 73 windows and relaxed 92 hops among 106 sites, in 55,045 force calls. The path repeats after 12.0 Å. DFT was run at 4 of its 12 tops, and at 5 of rival paths.", "highest_top": {"energy_above_the_free_gas_eV": {"r²SCAN+rVV10": 0.05, "rev-vdW-DF2": 0.13, "PBE0-D3(BJ)": 0.1, "r²SCAN": 0.3}, "r²SCAN+rVV10": {"it_is": "a converged saddle", "zero-point_energy_above_the_free_gas's_eV": 0.03, "gas's_wavenumbers_per_cm": [50, 110, 170, 180, 2890], "gas's_bonds_Å": [1.281], "nearest_contacts_Å": "H···H 1.85, H···H 2.29, H···C 2.41, Cl···H 2.69, Cl···H 2.74, Cl···H 2.81", "gas's_Bader_charge": 0.0, "from_its_centre_to_the_untouched_film's_nearest_atom_Å": 1.66, "film's_largest_move_Å": "H 1.35", "film's_strain_energy_eV": 0.25, "film's_bonds_changed": "none", "gas's_atoms_from_its_centre_Å": "Cl -0.03 0.02 0.00; H 1.02 -0.70 -0.12", "film's_atoms_within_4_Å_of_that_centre": "H 1.12 0.86 2.28; H -1.04 1.55 2.04; H -2.38 0.57 1.43; H -2.01 -2.09 -0.24; H 2.34 -1.32 -1.26; H 0.44 2.02 -2.24; H -2.86 0.12 -1.17; H -1.96 1.42 -1.96; H 1.09 -2.58 -1.44; H -0.44 -1.36 2.86; O -0.35 -0.71 -3.16; C -2.11 1.35 2.15; C 1.90 1.63 2.21; C 1.87 -2.02 -1.96; H -0.76 -3.31 0.07; H 1.46 2.52 1.76; C -2.66 0.60 -2.13; O 3.26 1.29 -0.34; C -1.82 -3.06 0.23; Si 3.35 1.02 1.26; H -1.96 -2.96 1.31; O 3.50 -0.59 1.49; Si 1.15 -1.23 -3.47; Si -1.95 -0.58 -3.35"}}, "barrier_to_diffusion_eV": {"r²SCAN+rVV10": 0.53, "rev-vdW-DF2": 0.59, "PBE0-D3(BJ)": 0.56, "r²SCAN": 0.55}, "the_step_across_that_top_in_r²SCAN+rVV10": {"gas's_move_Å": 2.3, "film's_largest_move_Å": 1.3, "smallest_ring_found_that_the_gas_passes_through": "our search found none, but can miss a large one", "top_above_the_minima_on_its_two_sides,_at_the_relaxations'_settings_eV": [0.2, 0.03]}}, "cell 2": {"search": "The potential tried 72 windows and relaxed 53 hops among 104 sites, in 44,323 force calls. The path repeats after 11.8 Å. DFT was run at 3 of its 5 tops, and at 3 of rival paths. It found a dip beside the highest, and so searched on beyond that.", "highest_top": {"energy_above_the_free_gas_eV": {"r²SCAN+rVV10": 0.31, "rev-vdW-DF2": 0.47, "PBE0-D3(BJ)": 0.35, "r²SCAN": 0.57}, "r²SCAN+rVV10": {"it_is": "a converged saddle", "zero-point_energy_above_the_free_gas's_eV": 0.06, "gas's_wavenumbers_per_cm": [100, 210, 520, 760, 2370], "gas's_bonds_Å": [1.317], "nearest_contacts_Å": "H···O 1.60, H···H 2.47, Cl···H 2.54, H···Si 2.58, H···H 2.59, H···Si 2.60", "gas's_Bader_charge": -0.04, "from_its_centre_to_the_untouched_film's_nearest_atom_Å": 1.94, "film's_largest_move_Å": "H 1.42", "film's_strain_energy_eV": 0.45, "film's_bonds_changed": "none", "gas's_atoms_from_its_centre_Å": "Cl 0.00 -0.03 -0.02; H -0.11 1.04 0.73", "film's_atoms_within_4_Å_of_that_centre": "H 0.96 0.25 -2.36; H -0.08 -2.62 0.11; H 2.16 0.46 1.51; H -0.47 -0.77 -2.54; H 1.57 -2.36 -0.47; H -0.62 -1.08 2.59; H -2.00 -0.12 2.07; O -0.20 2.35 1.66; H -2.09 -1.91 -0.68; H -2.27 1.75 -0.71; H 2.79 0.90 -0.37; C 0.44 -0.44 -3.03; H -2.93 0.85 0.67; C 0.76 -3.09 -0.41; H 1.42 -0.27 2.93; C 1.93 0.62 2.57; C -2.72 1.85 0.28; C -1.56 -0.64 2.92; H 0.96 3.26 -0.75; H 1.10 -1.32 -3.15; H -0.26 2.97 -2.01; H 0.44 -3.33 -1.43; Si -1.72 2.95 1.35; Si 0.95 2.15 2.83; H -1.35 0.08 3.71; C 3.54 1.58 -0.80; C -2.76 -2.78 -0.65"}}, "barrier_to_diffusion_eV": {"r²SCAN+rVV10": 0.67, "rev-vdW-DF2": 0.8, "PBE0-D3(BJ)": 0.68, "r²SCAN": 0.69}, "the_step_across_that_top_in_r²SCAN+rVV10": {"gas's_move_Å": 1.3, "film's_largest_move_Å": 3.3, "smallest_ring_found_that_the_gas_passes_through": "our search found none, but can miss a large one", "top_above_the_minima_on_its_two_sides,_at_the_relaxations'_settings_eV": [0.48, 0.05]}}, "cell 3": {"search": "The potential tried 71 windows and relaxed 79 hops among 137 sites, in 46,797 force calls. The path repeats after 11.9 Å. DFT was run at 6 of its 10 tops, and at 6 of rival paths.", "highest_top": {"energy_above_the_free_gas_eV": {"r²SCAN+rVV10": 0.02, "rev-vdW-DF2": 0.07, "PBE0-D3(BJ)": 0.02, "r²SCAN": 0.24}, "r²SCAN+rVV10": {"it_is": "the highest of a few structures that were relaxed across the path, as no saddle converged near the proposed one", "zero-point_energy_above_the_free_gas's_eV": 0.06, "gas's_wavenumbers_per_cm": [100, 130, 440, 530, 2650], "gas's_bonds_Å": [1.301], "nearest_contacts_Å": "H···O 1.96, H···H 2.48, H···H 2.64, H···H 2.65, Cl···H 2.69, H···H 2.81", "gas's_Bader_charge": -0.01, "from_its_centre_to_the_untouched_film's_nearest_atom_Å": 1.44, "film's_largest_move_Å": "H 1.32", "film's_strain_energy_eV": 0.37, "film's_bonds_changed": "none", "gas's_atoms_from_its_centre_Å": "Cl -0.01 0.02 -0.03; H 0.44 -0.57 1.04", "film's_atoms_within_4_Å_of_that_centre": "H 0.18 1.93 1.86; H -0.76 -1.21 -2.31; H -1.63 -1.94 1.06; H 0.61 2.51 -1.27; H 1.29 -2.20 -1.40; H -0.80 -2.88 -0.19; H 1.57 1.38 -2.25; H -1.23 2.72 0.72; H 1.92 1.72 1.72; O 1.13 -0.99 2.83; H 2.20 -2.33 0.11; C 1.10 1.85 2.43; C -1.48 -2.95 0.66; C 1.12 2.38 -2.23; C 2.18 -2.64 -0.94; C -0.87 -1.32 -3.39; Si 1.05 0.46 3.62"}}, "barrier_to_diffusion_eV": {"r²SCAN+rVV10": 0.51, "rev-vdW-DF2": 0.56, "PBE0-D3(BJ)": 0.51, "r²SCAN": 0.52}, "the_step_across_that_top_in_r²SCAN+rVV10": {"gas's_move_Å": 3.8, "film's_largest_move_Å": 2.5, "smallest_ring_found_that_the_gas_passes_through": "our search found none, but can miss a large one", "top_above_the_minima_on_its_two_sides,_at_the_relaxations'_settings_eV": [0.37, 0.13]}}, "cell 4": {"search": "The potential tried 73 windows and relaxed 63 hops among 105 sites, in 35,466 force calls. The path repeats after 12.4 Å. DFT was run at 6 of its 13 tops, and at 6 of rival paths.", "highest_top": {"energy_above_the_free_gas_eV": {"r²SCAN+rVV10": 0.03, "rev-vdW-DF2": 0.11, "PBE0-D3(BJ)": 0.06, "r²SCAN": 0.26}, "r²SCAN+rVV10": {"it_is": "the highest of a few structures that were relaxed across the path, as no saddle converged near the proposed one", "zero-point_energy_above_the_free_gas's_eV": 0.04, "gas's_wavenumbers_per_cm": [80, 120, 190, 330, 2900], "gas's_bonds_Å": [1.282], "nearest_contacts_Å": "H···H 2.29, H···H 2.31, H···H 2.39, H···C 2.58, Cl···H 2.64, H···O 2.70", "gas's_Bader_charge": 0.0, "from_its_centre_to_the_untouched_film's_nearest_atom_Å": 1.46, "film's_largest_move_Å": "H 2.45", "film's_strain_energy_eV": 0.23, "part_of_that_which_stays_once_the_film_is_relaxed_without_the_gas_eV": 0.09, "film's_bonds_changed": "none", "gas's_atoms_from_its_centre_Å": "Cl 0.01 -0.03 -0.01; H -0.19 1.20 0.30", "film's_atoms_within_4_Å_of_that_centre": "H 1.90 1.78 -0.45; H -2.16 -1.35 0.76; H -0.45 -2.66 -0.51; H -1.87 0.88 1.85; H 1.32 -2.60 -0.43; H 2.49 -1.42 1.35; C 0.44 -3.23 -0.25; H 0.75 3.10 -0.82; C 1.69 2.85 -0.32; H -0.80 -1.64 -2.85; H 0.39 -3.43 0.83; C -3.24 -1.52 0.68; C -2.14 1.78 2.41; O 0.37 2.97 2.25; H -3.55 -1.23 -0.33; H -2.48 2.53 1.69; H -1.92 -0.85 3.39"}}, "barrier_to_diffusion_eV": {"r²SCAN+rVV10": 0.45, "rev-vdW-DF2": 0.49, "PBE0-D3(BJ)": 0.46, "r²SCAN": 0.47}, "the_step_across_that_top_in_r²SCAN+rVV10": {"gas's_move_Å": 3.8, "film's_largest_move_Å": 0.9, "smallest_ring_found_that_the_gas_passes_through": "our search found none, but can miss a large one", "top_above_the_minima_on_its_two_sides,_at_the_relaxations'_settings_eV": [0.21, 0.31]}}, "cell 5": {"search": "The potential tried 73 windows and relaxed 80 hops among 112 sites, in 51,853 force calls. The path repeats after 11.8 Å. DFT was run at 10 of its 14 tops, and at 6 of rival paths.", "highest_top": {"energy_above_the_free_gas_eV": {"r²SCAN+rVV10": 0.03, "rev-vdW-DF2": 0.09, "PBE0-D3(BJ)": 0.04, "r²SCAN": 0.26}, "r²SCAN+rVV10": {"zero-point_energy_above_the_free_gas's_eV": 0.06, "gas's_wavenumbers_per_cm": [110, 160, 520, 690, 2380], "gas's_bonds_Å": [1.318], "nearest_contacts_Å": "H···O 1.68, Cl···H 2.56, Cl···H 2.63, H···Si 2.68, Cl···H 2.68, H···H 2.68", "gas's_Bader_charge": -0.03, "from_its_centre_to_the_untouched_film's_nearest_atom_Å": 1.96, "film's_largest_move_Å": "H 1.05", "film's_strain_energy_eV": 0.38, "film's_bonds_changed": "none", "gas's_atoms_from_its_centre_Å": "Cl 0.01 0.03 -0.02; H -0.45 -1.03 0.61", "film's_atoms_within_4_Å_of_that_centre": "H 0.96 -0.85 -2.23; H -0.12 2.15 -1.57; H -2.43 1.12 -0.18; H 1.34 -0.26 2.46; O -0.94 -2.30 1.60; H -0.25 0.30 2.99; C 0.54 -0.44 3.18; H 0.23 -2.46 -2.17; H 0.92 3.12 -0.52; H -1.93 2.59 0.67; C 0.71 2.86 -1.56; H 3.08 -0.14 1.37; H -2.02 -2.42 -1.20; C 0.92 -1.82 -2.72; C -2.80 1.96 0.42; O 3.04 1.19 -1.34; H 2.78 1.57 1.70; Si -0.13 -2.14 3.03; Si 2.23 2.18 -2.34; C 3.55 0.85 1.41; H 1.92 -2.27 -2.65"}}, "barrier_to_diffusion_eV": {"r²SCAN+rVV10": 0.48, "rev-vdW-DF2": 0.47, "PBE0-D3(BJ)": 0.47, "r²SCAN": 0.48}, "the_step_across_that_top_in_r²SCAN+rVV10": {"gas's_move_Å": 1.8, "film's_largest_move_Å": 2.4, "smallest_ring_found_that_the_gas_passes_through": "our search found none, but can miss a large one", "top_above_the_minima_on_its_two_sides,_at_the_relaxations'_settings_eV": [0.16, 0.05]}}}, "notes_on_the_results": {"doubts": ["The search in cell 1 stopped at its limit, so a lower path is more likely to have been missed there.", "The search in cell 2 stopped at its limit, so a lower path is more likely to have been missed there.", "The search in cell 3 stopped at its limit, so a lower path is more likely to have been missed there.", "In cell 5, r²SCAN+rVV10 confirmed no saddle at 1 of the path's tops, and slid well aside and below the proposal there, so the value may be too low.", "The search in cell 5 stopped at its limit, so a lower path is more likely to have been missed there."]}, "run_times": ["r²SCAN+rVV10 relaxation and vibrations of the free gas, in VASP (2 atoms): 303 s on 16 vCPUs (Intel Xeon).", "single points in r²SCAN+rVV10, then rev-vdW-DF2, then r²SCAN, then PBE0-D3(BJ), in VASP, 16 runs (2 to 145 atoms): 176 to 1,801 s each on 16 vCPUs (AMD EPYC, Intel Xeon).", "r²SCAN+rVV10 relaxation of the film alone, in VASP, 12 runs (143 atoms): 229 to 1,011 s each on 16 vCPUs (AMD EPYC, Intel Xeon).", "the search for sites and paths with the learned potential PET-MAD-S 1.6, 5 runs (145 atoms): 6,562 to 10,829 s each on 16 vCPUs (AMD EPYC, Intel Xeon).", "r²SCAN+rVV10 relaxation of the gas at a site, in VASP, 20 runs (145 atoms): 191 to 662 s each on 16 vCPUs (AMD EPYC, Intel Xeon).", "r²SCAN+rVV10 search for the saddle at a top, in VASP, 56 runs (145 atoms): 288 to 2,602 s each on 16 vCPUs (AMD EPYC, Intel Xeon).", "r²SCAN+rVV10 relaxations from both sides of the highest top, in VASP, 5 runs (145 atoms): 726 to 1,737 s each on 16 vCPUs (AMD EPYC, Intel Xeon).", "single points in r²SCAN+rVV10, in VASP, 10 runs (143 atoms): 238 to 462 s each on 16 vCPUs (AMD EPYC, Intel Xeon).", "r²SCAN+rVV10 vibrations of the gas in the held film, in VASP, 10 runs (145 atoms): 478 to 1,125 s each on 16 vCPUs (AMD EPYC, Intel Xeon)."]}